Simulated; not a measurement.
{"formula": "Cu2ZnSiTe3S", "space_group": "Cm", "property": "point defect", "of": {"defect": "F on Te's site", "site": ["Te", "2a", 0.6222, 0, 0.2084]}, "method": {"name": "HSE06 supercell at one k-point, with the atoms held where r²SCAN left them after a search in PBEsol, and corrected for its size", "program": "VASP 6.6.1, with our DFT code for the band gap and the permittivities, and pydefect 0.10.1 for the correction", "known_error": "Twenty donors' levels were 0.13 eV from measured ones on average, but the eight deeper than 0.1 eV were 0.3 off and the worst 1.2."}, "notes": ["Charges from +1 to −1 were calculated, in a supercell of 48 atoms whose images lie 10.8 Å apart. There, at one mean-value k-point, away from Γ, VASP relaxed twelve defect structures with PBEsol, and then, with r²SCAN, the best at each charge that the defect held. A relaxation stops, often at its first step in the second functional, once it is predicted to gain under 4 meV more in the first or 8 meV in the second, and that gain is counted. One that runs out of steps may have up to 50 meV left. The size correction (after Kumagai and Oba) uses a static permittivity of 11.8 to 12.3 by axis. Of two sites it is on the one that is lowest at a charge of +1, by 0.14 eV in PBEsol. Its other charges were started only there, and on another site its levels may differ.", "Only the nearest neighbours are listed, so longer bonds may be left out.", "A shallow level's depth isn't the hybrid's own, since the model takes its mass and permittivity from the study in r²SCAN.", "The remaining notes are on the crystal's structure and ground state.", "r²SCAN puts Cu's and Ag's filled d levels too high, so such a compound's gap is typically 0.6 to 1.1 eV too narrow, and can close."], "values": {"host_band_gap_eV": 1.11, "stable_charges": [1, 0], "transition_levels": [{"charges": "+1/0", "above_valence_band_eV": 1.08, "below_conduction_band_eV": 0.02, "kind": "shallow donor"}]}, "structure": {"cell": {"a": 8.15, "b": 8.236, "c": 7.008, "beta": 124.71}, "sites": [["Cu", "4b", 0, 0.2234, 0], ["Zn", "2a", 0.4683, 0, 0.4627], ["Si", "2a", 0.0046, 0, 0.4626], ["Te", "2a", 0.6222, 0, 0.2084], ["Te", "4b", 0.12, 0.2422, 0.7334], ["S", "2a", 0.1074, 0, 0.2331]], "relaxed_in": "r²SCAN", "starting_structure": "a calculated one from the Open Quantum Materials Database"}, "ground_state": {"method": "r²SCAN", "program": "our DFT code", "energy_above_hull_meV_per_atom": 48, "magnetic_order": "none"}, "notes_on_the_results": {"notes": ["VASP then ran HSE06 on three of the defect's structures and on the perfect cell, with the atoms held. Those are the states that were stable in r²SCAN or might become so, and the hybrid hasn't tested any other charge. The valence-band top is the perfect cell's highest level, moved by r²SCAN's step from its k-point to the true top, and the gap of 1.1 eV is HSE06's by our DFT code. These values leave out spin–orbit coupling, which narrows the ground state's gap by 0.06 eV.", "As the Fermi level rises through the gap, the defect's charge goes from +1 to 0. (+1/0) is shallow: no deeper state of its electron was found, and a hydrogen-like model with a calculated band mass of 0.26 free-electron masses binds it by roughly 0.024 eV. No negative state was found to be stable in the gap (though the crossing (+1/−1) lies only 0.10 eV inside the conduction band).", "Counting from the valence-band top, the study from r²SCAN's energies, in the same gap, has (+1/0) shallow, about 0.024 eV from the conduction-band bottom by a hydrogen-like model.", "At a charge of +1, it has 1 Si at 1.61 Å, where Te had 1 Si at 2.56 Å, 2 Cu at 2.58 Å and 1 Zn at 2.70 Å (of which 2 Cu are now 3.64 to 3.71 Å away and 1 Zn is now 4.00 Å away), and lies 1.1 Å off the site."]}, "run_times": {"this_property": ["Our DFT code, r²SCAN single point (8 atoms, 60 k-points): 8 s on 4 vCPUs (Intel Xeon 6975P-C).", "Our DFT code, HSE06 single point with band energies (8 atoms, 75 k-points, bands at 3 k-points): 1.8 min on 16 vCPUs (AMD EPYC).", "Our DFT code, r²SCAN single point with band energies (8 atoms, 100 k-points, bands at 4 k-points): 17 s on 4 vCPUs (Intel Xeon Platinum 8488C).", "Our DFT code, r²SCAN DFPT Γ-point phonons, permittivity and Born charges with their ground state (8 atoms, 200 k-points, further k-points of its own for the field's response): 2.2 min on 16 vCPUs (AMD EPYC).", "pydefect, finite-size charge corrections, 13 runs: 2 to 3 s each on 4 vCPUs, summing to 29 s.", "Its runs, timed or not, include those on the perfect crystal, and the semilocal search for the defect's structures."]}}